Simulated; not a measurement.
{"material": "amorphous Sb₄₅Ge₂₅Te₁₆Se₁₄", "nominal_atomic_percent": {"Ge": 25.0, "Sb": 45.0, "Se": 14.0, "Te": 16.0}, "how_its_cells_were_made": "A learned potential (a NEP) cooled 6 melts of about 100 atoms (starting temperature 1200 K) at 0.7 K/ps, under 0.3 GPa, and another, PET-MAD, annealed them. VASP, in r²SCAN+rVV10 without spin, then relaxed each glass's atoms and volume at 0 K. The melts were cooled under a load, which was chosen to bring six trial glasses near their measured densities. So fast a quench leaves more disorder than a real glass has, and the composition may really crystallise or unmix.", "cell": "Number 2 of 6. One cell's values scatter about the glass's.", "atoms_in_the_cell": {"Ge": 25, "Sb": 46, "Se": 14, "Te": 16}, "structure": {"method": "A learned potential's quench, last relaxed in r²SCAN+rVV10 by our DFT code.", "cubic_cell_side_angstrom": 14.508, "positions_angstrom": {"Ge": [[1.97, 8.78, 9.54], [11.04, 2.47, 11.27], [10.39, 12.84, 1.94], [14.02, 4.76, 12.87], [11.4, 13.43, 12.74], [12.35, 4.75, 9.09], [3.32, 0.8, 1.11], [3.96, 14.13, 5.32], [2.8, 7.57, 11.52], [3.46, 11.93, 11.07], [9.06, 4.76, 3.91], [5.0, 6.59, 14.2], [14.14, 9.67, 9.18], [6.96, 13.3, 7.05], [4.29, 8.75, 13.14], [4.89, 6.19, 8.28], [4.29, 5.73, 10.65], [11.19, 10.75, 10.2], [13.24, 13.86, 11.12], [8.43, 12.98, 9.09], [3.09, 3.47, 10.59], [6.27, 6.07, 12.14], [0.86, 13.66, 12.28], [13.28, 1.74, 10.35], [0.64, 3.36, 11.17]], "Sb": [[11.63, 1.81, 0.11], [13.46, 2.24, 7.74], [8.12, 0.34, 5.16], [4.03, 7.68, 4.07], [13.94, 11.42, 3.87], [8.14, 13.47, 0.56], [7.69, 7.8, 6.04], [5.71, 6.09, 2.24], [14.07, 8.76, 6.61], [11.66, 7.61, 13.83], [8.8, 7.53, 14.44], [5.73, 3.89, 6.95], [7.65, 3.83, 12.02], [13.08, 12.21, 8.97], [11.91, 5.82, 1.6], [10.06, 1.51, 2.5], [4.04, 1.1, 11.53], [10.87, 1.49, 6.74], [8.05, 7.98, 11.63], [3.86, 3.78, 2.05], [12.69, 13.93, 4.79], [1.94, 1.29, 4.99], [7.83, 10.65, 14.29], [3.05, 10.34, 0.39], [2.71, 7.45, 7.31], [9.43, 0.73, 12.89], [10.16, 8.01, 7.7], [1.98, 7.45, 1.96], [1.19, 5.03, 7.1], [10.97, 12.24, 6.41], [12.89, 9.89, 0.78], [3.39, 4.45, 13.8], [0.98, 0.35, 2.47], [12.65, 13.63, 0.57], [5.91, 12.36, 2.58], [6.18, 10.28, 11.9], [9.32, 4.64, 14.33], [8.3, 5.04, 6.42], [0.24, 14.29, 6.78], [4.05, 11.5, 4.71], [7.85, 3.36, 1.97], [9.01, 12.25, 4.2], [1.84, 1.37, 13.41], [11.52, 5.16, 11.75], [1.28, 4.78, 2.8], [9.82, 3.21, 8.87]], "Se": [[9.09, 10.62, 8.98], [0.18, 5.38, 9.62], [3.38, 10.61, 9.02], [6.41, 11.18, 6.01], [10.65, 10.37, 1.9], [1.58, 12.35, 2.66], [2.05, 13.89, 10.15], [10.48, 14.23, 9.05], [10.65, 11.16, 12.5], [12.31, 8.63, 10.38], [6.07, 9.88, 1.66], [6.37, 8.06, 8.29], [14.16, 4.03, 0.69], [0.8, 11.04, 6.04]], "Te": [[12.03, 6.1, 6.76], [2.74, 2.85, 8.07], [4.67, 14.23, 7.83], [1.26, 11.02, 12.68], [7.17, 13.43, 11.24], [3.47, 5.05, 4.98], [9.07, 5.9, 9.71], [5.6, 2.56, 13.63], [11.36, 3.38, 4.31], [0.76, 7.07, 13.15], [13.76, 7.96, 2.8], [5.71, 0.9, 3.78], [9.84, 7.13, 3.23], [7.15, 2.22, 8.92], [4.37, 12.97, 0.15], [11.57, 9.6, 5.46]]}}, "density": {"method": "The volume that VASP's r²SCAN+rVV10 gave after the learned potential's quench.", "known_error": "It was about 4% under the measured density in 32 chalcogenide glasses and films.", "g_per_cm3": 5.74}, "thermal_conductivity": {"method": "Calculated by the harmonic theory of Allen and Feldman, in r²SCAN+rVV10 without spin, by our plane-wave PAW DFT code. That relaxed the cell's atoms again at its volume, to 0.003 eV/Å, and found its force constants by perturbation theory, at 300 eV and Γ. They were interpolated to 4×4×4 wavevectors. The long-ranged forces of the Born charges are left out in this cell, where the filled and empty levels at that k-point, which may be a defect's, lie within 0.5 eV, and the levels there are smeared by 0.05 eV. A mode's diffusivity sums its couplings to the others by the heat flux, and we gave that sum's delta function a Gaussian's standard deviation of 0.34 meV, which is four spacings of the lower half of the modes. The modes have Bose–Einstein statistics, and the structure is frozen at every temperature. Anharmonicity, the long free paths of sound waves, any electrons' heat and a film's interfaces are left out.", "known_error": "It usually reads low, and it failed its check on changes. For about 35 chalcogenide glasses and films at room temperature, it gave a median of about 0.75 of the measured value, and 0.6 to 1.15 for eight in ten. Most bulk selenides read about 0.7, as did Ge₂Sb₂Te₅, the best-measured film, while one laboratory's films and two Te-rich glasses mostly read high. It followed the changes among bulk Ge–Ga–Se glasses, but among like tellurides it did worse than assuming none. Other temperatures are unchecked, and many such glasses soften or crystallise below 600 K.", "at_300_k_w_per_m_k": 0.164, "along_x_y_and_z_at_300_k_w_per_m_k": [0.167, 0.156, 0.169], "by_temperature_w_per_m_k": {"100 K": 0.152, "150 K": 0.159, "200 K": 0.162, "250 K": 0.163, "300 K": 0.164, "400 K": 0.164, "500 K": 0.165, "600 K": 0.165}}, "run_times": ["r²SCAN+rVV10 relaxation, perturbation theory and Allen–Feldman sums in our DFT code (101 atoms): 1,147 s on 16 vCPUs (AMD EPYC)."]}